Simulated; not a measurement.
{"formula": "FeRh3Ir12", "space_group": "P4/mmm", "property": "altermagnetism and spin splitting", "method": {"name": "r²SCAN", "program": "dft", "known_error": "Its classing of a given order agreed with a second analysis for all 137 antiferromagnets in our tests, so it is as sure as the calculated order and structure."}, "notes": ["In the calculated order, spins are opposed in half of the Fe–Fe pairs at 3.83 Å and in all at 5.41 Å. The real crystal's pattern can be another.", "The values leave out spin–orbit coupling.", "The remaining notes are on the crystal's structure and ground state.", "r²SCAN puts the magnetic metals Cr, Fe and Co too low in energy beside many of their compounds, so one that has been made can seem unstable, most of all where that element is among its competing phases.", "r²SCAN can give a metal moments that are too large, or that the real one lacks, and can choose the wrong order."], "values": {"is_altermagnet": false, "largest_spin_moment_within_a_sphere_μB": 3.21}, "structure": {"cell": {"a": 3.826, "c": 15.303}, "sites": [["Fe", "1a", 0, 0, 0], ["Rh", "1b", 0, 0, 0.5], ["Rh", "2g", 0, 0, 0.2501], ["Ir", "1c", 0.5, 0.5, 0], ["Ir", "1d", 0.5, 0.5, 0.5], ["Ir", "2h", 0.5, 0.5, 0.2491], ["Ir", "4i", 0, 0.5, 0.1238], ["Ir", "4i", 0, 0.5, 0.3743]], "relaxed_in": "r²SCAN", "starting_structure": "a calculated one from the Alexandria database"}, "ground_state": {"method": "r²SCAN", "program": "dft", "energy_above_hull_meV_per_atom": 20, "magnetic_order": "antiferromagnetic"}, "notes_on_the_results": {"notes": ["It isn't an altermagnet, since a translation takes one spin's atoms to the other's, which makes the two spins' bands the same at every k-point. None of the orders that were searched is one."]}}